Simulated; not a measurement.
{"formula": "Lu2O3", "space_group": "Ia-3", "property": "point defect", "of": {"defect": "Mg on Lu's site", "site": ["Lu", "8a", 0, 0, 0]}, "method": {"name": "r²SCAN supercell at one k-point, searched from several starting structures in PBEsol, corrected for its size, and set against HSE06's band edges", "program": "VASP 6.6.1, with our DFT code for the band edges and the permittivity, and pydefect 0.10.1 for the correction", "known_error": "Twenty-four acceptors' levels were 0.26 eV from measured ones on average, and mostly too deep; formation energies were 0.5 eV off for Schottky and Frenkel pairs, nearly all in halides, and a like calculation of neutral oxygen vacancies was 0.8 eV off."}, "notes": ["This Mg has no valence electron left to give once the defect's charge is −1, so at +1 the further holes are on the host's atoms. Only the nearest neighbours are listed, so longer bonds may be left out. An element's sites are numbered in the order in which the structure lists them.", "The remaining notes are on the crystal's structure and ground state.", "The gap in r²SCAN is typically 20 to 30% too narrow, by our tests."], "caution": "Some of these results are doubtful; see the notes after them.", "structure": {"cell": {"a": 10.359}, "sites": [["Lu", "8a", 0, 0, 0], ["Lu", "24d", 0.2831, 0, 0.25], ["O", "48e", 0.0975, 0.1417, 0.6299]], "relaxed_in": "r²SCAN", "starting_structure": "a calculated one from the Materials Project"}, "values": {"stable_charges": null, "transition_levels": null, "formation_energy_with_fermi_level_at_valence_band_top_eV": null, "formation_energy_with_fermi_level_in_mid_gap_eV": null}, "ground_state": {"method": "r²SCAN", "program": "our DFT code", "energy_above_hull_meV_per_atom": 0, "magnetic_order": "none"}, "notes_on_the_results": {"notes": ["Charges from +1 to −1 were calculated, in a supercell of 80 atoms whose images lie 10.4 Å apart. There, at one mean-value k-point, away from Γ, VASP relaxed 29 defect structures with PBEsol, and then, with r²SCAN, the best at each charge that the defect held. A relaxation stops, often at its first step in the second functional, once it is predicted to gain under 4 meV more in the first or 8 meV in the second, and that gain is counted. One that runs out of steps may have up to 50 meV left. The size correction (after Kumagai and Oba) uses a static permittivity of 12.6. Each of two sites of Lu had its own search through the charges. The numbers here are for the site Lu1, on which the defect costs least in PBEsol at a charge of −1.", "The band edges are HSE06's, by our DFT code, 5.4 eV apart. Aligned by the mean electrostatic potential, HSE06's valence-band top lies 0.98 eV below r²SCAN's, and its conduction-band bottom 0.27 eV above r²SCAN's, whose gap is 4.10 eV with the supercell's settings. Unless it is said below, a deep level stays put while those edges move, so its depth changes by that edge's shift.", "The defect's levels aren't settled, since r²SCAN puts Lu's 4f levels so high that they make much of the valence-band top, and would take a hole that belongs elsewhere.", "What follows is what came out all the same, and none of it is settled. As the Fermi level rises through the gap, the defect's charge goes from +1 to 0, then −1. (+1/0) isn't settled: it comes out 0.26 eV above the valence-band top and 5.09 eV below the conduction-band bottom, but would move towards the trapped hole's level by as much as that one is too deep. The crossing (+1/−1) doesn't depend on that, and lies 0.48 eV above the valence-band top. (0/−1) lies 0.70 eV above the valence-band top and 4.66 eV below the conduction-band bottom: its hole traps itself on a pair of O that were 2.85 Å apart. That comes from the closed shell's own orbital, counted from the band edge, which avoids the self-interaction that spreads such a carrier. This level moves with that edge, so HSE06's shift is no part of its depth.", "At a charge of −1, it has 6 O at 2.19 to 2.22 Å, where Lu had 6 O at 2.23 Å. At a charge of +1, it has 6 O at 2.01 to 2.25 Å, where Lu had 6 O at 2.23 Å, and lies 0.3 Å off the site, and one O atom has moved 0.8 Å towards the defect's site, and two O have formed a bond of 1.56 Å. At a charge of 0 the defect has the trapped hole. It is shared by two O, which close from 2.85 to 2.64 Å and hold 37% and 26% of its orbital.", "Formation energy, not settled: 0.29 eV with the Fermi level in mid-gap (2.01 eV at the valence-band top and −2.38 eV at the conduction-band bottom), under the conditions of growth that favour the defect most, with chemical potentials, counted from the elements at 0 K, of −4.85 eV for Mg and −8.00 eV for Lu, in equilibrium with O₂ gas at 1000 K and 1 bar and solid MgO from the Materials Project. Where the energy is below zero, the defect would form until it had moved the Fermi level.", "At a charge of 0 the defect can capture an electron from the conduction-band bottom, which frees 4.66 eV. Its luminescence isn't settled, since its levels aren't, so these numbers are only for information. The atoms then move, by 2.1 amu^½ Å in mass-weighted distance, and give 0.82 eV to phonons, so the emission peaks at 3.84 eV. Of that relaxation, 0.31 eV is the correction for the cell's size, mostly for the ions' polarisation beyond it. The motion and its forces are only those within the cell. By the forces that set off that motion, the phonons' mean energy is 53 meV, and so the Huang–Rhys factor is 15. That makes the band 0.49 eV wide at half its height in the cold, and 0.56 eV at 300 K. The two states' parabolas cross 4.5 eV up, which is the classical barrier to capture without light. Any error in HSE06's gap passes into these energies.", "The levels on the other site are only for information, and are from r²SCAN's energies, counted from HSE06's valence-band top. On Lu2 it costs 0.11 eV more in mid-gap, and has (+1/0) at 0.75 eV; (0/−1) at 0.85 eV, though that isn't settled. On Lu2 the levels aren't settled, since r²SCAN puts Lu's 4f levels so high that they make much of the valence-band top, and would take a hole that belongs elsewhere. So a lower state on another site may have been missed.", "The remaining notes are on the crystal's structure and ground state.", "Only estimates put some other structures of this formula higher, so one may still be lower. They rest partly on a stored DFT result in our DFT code's r²SCAN+rVV10, shifted by a fit to the scale of our DFT code's r²SCAN, and partly on a structure that a learned potential relaxed, and DFT didn't."]}, "run_times": {"this_property": ["Our DFT code, r²SCAN single point (40 atoms, 3×3×3 k-mesh): 17 s on 4 vCPUs (AMD EPYC).", "Our DFT code, HSE06 single point with band energies (40 atoms, 3×3×3 k-mesh, bands at 3 k-points): 3.6 min on 32 vCPUs (AMD EPYC).", "Our DFT code, r²SCAN single point with band energies (40 atoms, 32 k-points, bands at 4 k-points): 18 s on 4 vCPUs (AMD EPYC).", "Our DFT code, r²SCAN DFPT Γ-point phonons, permittivity and Born charges with their ground state (40 atoms, 3×3×3 k-mesh, further k-points of its own for the field's response): 3.4 min on 16 vCPUs (AMD EPYC).", "pydefect, finite-size charge corrections, 40 runs: 2 to 5 s each on 4 vCPUs (AMD EPYC), summing to 1.8 min.", "Its runs, timed or not, include those on the perfect crystal, and any on an element, but not those behind its hull of competing phases."]}}